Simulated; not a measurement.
{"formula": "La3MgNi2", "space_group": "P4/mmm", "property": "relaxed structure and formation energy", "method": {"name": "r²SCAN", "program": "dft", "known_error": "On alloys and other crystals with few anions or none in our tests, it missed measured formation enthalpies by 0.05 eV per atom and volumes by 1.5% on average. Its competing phases and elements may have used any of our builds. Put on one zero, their energies agreed within 0.13 meV per atom in nine of ten, but about one magnetic run in fifty ended in another state."}, "notes": ["A learned potential took the relaxation's first steps, and DFT finished it. No distortion of lower symmetry was looked for, except any that an order of spins or orbitals brings, so the crystal may be unstable against one.", "The hull is built from a list of measured and predicted phases of these elements, in the same method. Most of those were relaxed by a learned potential and then loosely by DFT, which in a few left the potential's cell as it was.", "In our tests the cohesive energies of 22 transition metals missed by 0.4 eV per atom on average, and a compound carries its elements' errors in proportion.", "The states at the Fermi level are averaged over about 0.1 eV.", "A label such as La1 counts that element's sites, in the structure's order.", "The formation energy is relative to double hcp La, hcp Mg and ferromagnetic fcc Ni.", "Our list of phases has no other structure of this formula, so none was compared."], "structure": {"cell": {"a": 3.573, "c": 11.887}, "sites": [["La", "1a", 0, 0, 0], ["La", "2g", 0, 0, 0.2879], ["Mg", "1d", 0.5, 0.5, 0.5], ["Ni", "2h", 0.5, 0.5, 0.1538]], "relaxed_in": "r²SCAN", "before_relaxation": {"source": "a calculated one from the Alexandria database", "space_group": "P4/mmm", "cell": {"a": 3.59, "c": 11.798}, "sites": [["La", "1a", 0, 0, 0], ["La", "2g", 0, 0, 0.292], ["Mg", "1d", 0.5, 0.5, 0.5], ["Ni", "2h", 0.5, 0.5, 0.1574]]}}, "values": {"formation_energy_eV_per_atom": -0.15, "energy_above_hull_meV_per_atom": 80, "cohesive_energy_eV_per_atom": 3.95, "band_gap_eV": 0.0, "states_at_fermi_level_per_eV_per_atom": 0.93, "unenhanced_sommerfeld_coefficient_mJ_per_K2_per_mol_of_atoms": 2.19, "density_g_per_cm3": 6.11, "volume_Å3_per_atom": 25.29, "magnetic_order": "none", "dimensions_of_bonding": 3, "is_polar": false, "nearest_neighbours_Å": {"La–Ni": 2.99, "La–Mg": 3.57}, "neighbours": {"La1": "8 Ni at 3.12 Å and 6 La (2 at 3.42 and 4 at 3.57 Å)", "La2": "4 Ni at 2.99 Å, 5 La (1 at 3.42 and 4 at 3.57 Å) and 4 Mg at 3.57 Å", "Mg": "8 La at 3.57 Å and 4 Mg at 3.57 Å [cuboctahedron]", "Ni": "8 La (4 at 2.99 and 4 at 3.12 Å)"}, "shortest_distances_of_other_pairs_Å": {"Ni–Ni": 3.57}, "lowest_mixture_of_other_formulas": [{"formula": "La12MgNi6", "space_group": "Im-3", "share_of_atoms": 0.475, "formation_energy_eV_per_atom": -0.224, "structure_is_from": "Alexandria"}, {"formula": "La2MgNi2", "space_group": "P4/mbm", "share_of_atoms": 0.458, "formation_energy_eV_per_atom": -0.248, "structure_is_from": "the Materials Project"}, {"formula": "LaMg3", "space_group": "Fm-3m", "share_of_atoms": 0.067, "formation_energy_eV_per_atom": -0.152, "structure_is_from": "the Materials Project"}], "energy_above_that_mixture_meV_per_atom": 80}, "notes_on_the_results": {"notes": ["No lower state came from starting with parallel or opposed spins."]}, "run_times": {"relaxation_and_ground_state": ["The learned potential PET-OMat, first guess at the structure, which DFT may not use (6 atoms): 7 s on 4 vCPUs (Intel Xeon).", "r²SCAN single point, 19 runs: from 11 s (6 atoms, 200 k-points, light settings) to 43 s (12 atoms, 128 k-points, spin-polarised, light settings) on 4 vCPUs (Intel Xeon), summing to 7.3 min.", "r²SCAN relaxation (6 atoms, 256 k-points, 5 steps): 27 s on 4 vCPUs (Intel Xeon).", "r²SCAN single point with band energies (6 atoms, 288 k-points, bands at 149 k-points): 39 s on 4 vCPUs (Intel Xeon).", "Together these used 34 vCPU-minutes."]}}